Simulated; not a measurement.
{"formula": "Zr2AsTe2", "space_group": "R-3m", "property": "orbital make-up of the electronic states", "method": {"name": "r²SCAN+rVV10, with Löwdin's projections of the states", "program": "our DFT code", "known_error": "In our tests on 61 crystals, our DFT code and VASP agreed within 0.05 eV on a centre and 1 point on a share nine times in ten, but another choice of orbitals often changes a share by 10 to 60% of itself, and typically moves a centre by 0.1 eV, or by 0.3 for an early metal's d and 0.7 for a metal's p."}, "notes": ["Our DFT code projects the states on free atoms' orbitals, made orthogonal by Löwdin's method, and our own script averages over energy, so counts and shares are approximate.", "A shell's centre is the mean energy of the middle 80% of its filled states, over all its element's atoms, and its marks are the means around their 10% and 90% points. Its count includes its share of the bonds, so a formally empty shell has one too.", "Energies are from the Fermi level, and states are counted down to −17 eV. A shell may have gaps between its marks, so its centre is a mean and needn't be a level. Weight in a distant band can pull a mark far out, and the centre too.", "Densities of states are of both spins, and are converged to about 5%, except beside narrow peaks and in dips. Those at the Fermi level are averaged over about 0.1 eV, so beside a steep edge they take in its tail.", "The rest of the states lies in shells that aren't named, such as most elements' outer s, or in no orbital, as between the atoms. Most metals' empty p shells aren't projected on, so their neighbours' counts and shares take in part of that weight.", "These states are calculated without spin–orbit coupling, which would split Te 5p."], "values": {"filled_shells": {"Zr 4d": {"electrons_per_atom": 3.0, "centre_eV": -2.94, "lower_mark_eV": null, "upper_mark_eV": -0.7}, "As 4s": {"electrons_per_atom": 1.5, "centre_eV": -11.86, "lower_mark_eV": -12.4, "upper_mark_eV": -10.3}, "As 4p": {"electrons_per_atom": 3.8, "centre_eV": -3.99, "lower_mark_eV": -5.3, "upper_mark_eV": -2.2}, "Te 5s": {"electrons_per_atom": 1.8, "centre_eV": -11.08, "lower_mark_eV": -11.7, "upper_mark_eV": -8.4}, "Te 5p": {"electrons_per_atom": 4.3, "centre_eV": -2.65, "lower_mark_eV": -4.4, "upper_mark_eV": -1.2}}, "states_at_the_fermi_level_per_eV_per_atom": 0.34, "mean_states_per_eV_per_atom_in_ranges_from_the_fermi_level": {"−1.5 to 0 eV": 0.38, "−0.3 to 0 eV": 0.32, "0 to 0.3 eV": 0.4, "0 to 1.5 eV": 0.5}, "shares_at_the_fermi_level_percent": {"Zr 4d": 69, "Te 5p": 21, "As 4p": 5, "Te 5s": 1, "the rest": 4}, "states_at_the_fermi_level_per_eV_per_atom_of_its_element": {"Zr 4d": 0.58, "As 4s": 0.008, "As 4p": 0.081, "Te 5s": 0.007, "Te 5p": 0.18}}, "structure": {"cell": {"a": 3.901, "c": 29.793}, "sites": [["Zr", "6c", 0, 0, 0.3845], ["As", "3a", 0, 0, 0], ["Te", "6c", 0, 0, 0.2207]], "relaxed_in": "r²SCAN+rVV10", "starting_structure": "a calculated one from the Alexandria database"}, "ground_state": {"method": "r²SCAN+rVV10", "program": "our DFT code", "energy_above_hull_meV_per_atom": 0, "magnetic_order": "none"}, "notes_on_the_results": {"notes": ["Part of Zr 4d lies far down, among the s bands, which pull its lower mark down to −7.7 eV, so that isn't given as a value.", "Within 1.5 eV of the Fermi level the density of states, per eV and atom and averaged over about 0.1 eV, is highest (1.00) at +1.40 eV. Within 1.5 eV of the Fermi level it is lowest (0.22) at +0.40 eV."]}, "run_times": {"this_property": ["Our DFT code, r²SCAN+rVV10 single point with density of states (5 atoms, 11×11×11 k-mesh, 20×20×20 k-mesh for the density of states): 28 s on 16 vCPUs (AMD EPYC)."]}}